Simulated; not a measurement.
{"formula": "BaYPt10", "space_group": "Pmmm", "property": "relaxed structure and formation energy", "method": {"name": "r²SCAN", "program": "our DFT code", "known_error": "On alloys and other crystals with few anions or none in our tests, it missed measured formation enthalpies by 0.05 eV per atom and volumes by 1.5% on average. Its competing phases and elements may have used any of our builds. Put on one zero, their energies agreed within 0.13 meV per atom in nine of ten, but about one magnetic run in fifty ended in another state."}, "notes": ["A learned potential took the relaxation's first steps, and DFT finished it. No distortion of lower symmetry was looked for, except any that an order of spins or orbitals brings, so the crystal may be unstable against one.", "The values with spin–orbit coupling rest on a further run, with no atom moved. All the others leave it out. In our tests on six compounds, our DFT code and VASP differed by 0.01 eV per atom on average in the coupling's effect on the formation energy.", "The hull is built from a list of measured and predicted phases of these elements, in the same method. Most of those were relaxed by a learned potential and then loosely by DFT, which in a few left the potential's cell as it was.", "In our tests the cohesive energies of 22 transition metals missed by 0.4 eV per atom on average, and a compound carries its elements' errors in proportion.", "The states at the Fermi level are averaged over about 0.1 eV.", "A label such as Pt1 counts that element's sites, in the structure's order.", "The formation energy is relative to bcc Ba, hcp Y (ferromagnetic in r²SCAN, unlike the real metal; the moments lower that metal by about 40 meV per Y atom) and fcc Pt.", "Our list of phases has no other structure of this formula, so none was compared."], "values": {"formation_energy_eV_per_atom": -0.651, "energy_above_hull_meV_per_atom": 2, "cohesive_energy_eV_per_atom": 5.9, "band_gap_eV": 0.0, "states_at_fermi_level_per_eV_per_atom": 0.65, "unenhanced_sommerfeld_coefficient_mJ_per_K2_per_mol_of_atoms": 1.53, "density_g_per_cm3": 16.1, "volume_Å3_per_atom": 18.71, "magnetic_order": "none", "formation_energy_with_spin_orbit_eV_per_atom": -0.624, "band_gap_with_spin_orbit_eV": 0.0, "states_at_fermi_level_with_spin_orbit_per_eV_per_atom": 0.65, "dimensions_of_bonding": 3, "is_polar": false, "nearest_neighbours_Å": {"Pt–Pt": 2.65, "Y–Pt": 3.02, "Ba–Pt": 3.2}, "neighbours": {"Ba": "18 Pt at 3.20 to 3.56 Å", "Y": "18 Pt at 3.02 to 3.49 Å", "Pt1": "8 Pt (4 at 2.65 and 4 at 2.66 Å) and 4 Y at 3.49 Å [icosahedron]", "Pt2": "8 Pt (4 at 2.77 and 4 at 2.78 Å) and 4 Ba at 3.49 Å [icosahedron]", "Pt3": "9 Pt at 2.65 to 3.12 Å, 2 Y at 3.10 Å and 1 Ba at 3.22 Å", "Pt4": "9 Pt (6 at 2.68 to 2.77 and 3 at 3.12 to 3.38 Å), 1 Y at 3.02 Å and 2 Ba at 3.20 Å", "Pt5": "8 Pt at 2.66 to 2.78 Å, 2 Y at 3.43 Å and 2 Ba at 3.56 Å [icosahedron]"}, "lowest_mixture_of_other_formulas": [{"formula": "BaPt5", "space_group": "P6/mmm", "share_of_atoms": 0.5, "formation_energy_eV_per_atom": -0.566, "structure_is_from": "the Materials Project"}, {"formula": "YPt5", "space_group": "P6/mmm", "share_of_atoms": 0.5, "formation_energy_eV_per_atom": -0.741, "structure_is_by_analogy": true}], "energy_above_that_mixture_meV_per_atom": 2}, "structure": {"cell": {"a": 4.386, "b": 5.431, "c": 9.427}, "sites": [["Ba", "1a", 0, 0, 0], ["Y", "1g", 0, 0.5, 0.5], ["Pt", "1d", 0.5, 0, 0.5], ["Pt", "1f", 0.5, 0.5, 0], ["Pt", "2q", 0, 0, 0.3415], ["Pt", "2r", 0, 0.5, 0.1791], ["Pt", "4v", 0.5, 0.2539, 0.2585]], "relaxed_in": "r²SCAN", "before_relaxation": {"source": "a calculated one from the Alexandria database", "space_group": "Pmmm", "cell": {"a": 4.419, "b": 5.495, "c": 9.481}, "sites": [["Ba", "1a", 0, 0, 0], ["Y", "1g", 0, 0.5, 0.5], ["Pt", "1d", 0.5, 0, 0.5], ["Pt", "1f", 0.5, 0.5, 0], ["Pt", "2q", 0, 0, 0.3416], ["Pt", "2r", 0, 0.5, 0.1791], ["Pt", "4v", 0.5, 0.254, 0.2584]]}}, "notes_on_the_results": {"notes": ["The relaxed crystal is itself among the listed phases, one from Alexandria.", "No lower state came from starting with parallel spins."]}, "run_times": {"relaxation_and_ground_state": ["The learned potential PET-MAD, first guess at the structure, which DFT may not use (12 atoms): 9 s on 4 vCPUs (AMD EPYC).", "Our DFT code, r²SCAN single point, 5 runs (12 atoms): from 19 s (144 k-points, light settings) to 44 s (392 k-points) on 4 vCPUs (AMD EPYC), summing to 2.5 min.", "Our DFT code, r²SCAN relaxation, 2 runs (12 atoms): 11 s (180 k-points, 5 steps) and 18 s (392 k-points, 4 steps) on 16 vCPUs (AMD EPYC).", "Our DFT code, r²SCAN single point with band energies (12 atoms, 210 k-points, bands at 192 k-points): 15 s on 16 vCPUs (AMD EPYC).", "Our DFT code, r²SCAN single point with density of states (12 atoms, 108 k-points, 864-point k-mesh for the density of states): 18 s on 16 vCPUs (AMD EPYC).", "Our DFT code, r²SCAN+SOC single point with density of states (12 atoms, 108 k-points, 864-point k-mesh for the density of states): 55 s on 16 vCPUs (AMD EPYC).", "Together these used 42 vCPU-minutes."]}}